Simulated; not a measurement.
{"formula": "Rb2MgNpS4", "space_group": "P2/m", "property": "electric field gradients and quadrupole couplings", "method": {"name": "r²SCAN+rVV10", "program": "dft", "known_error": "In our tests on 74 crystals, none a known magnet or with a U, 83 quadrupole couplings lay typically 10% from the measured ones, but small ones can be far off, and in four salts with nearly degenerate d orbitals Fe's Mössbauer splittings were mostly 1.6 to 3 times too large."}, "notes": ["The gradients are for atoms at rest. Vzz is the tensor's principal value of largest size. A coupling is the size of eQVzz/h, for the isotope's tabulated quadrupole moment Q (Stone, IAEA, INDC(NDS)-0833, 2021). A site's number counts its element's sites in the structure's order.", "Spin–orbit coupling is left out, which can move the gradients at and beside Np. In our tests it moved some heavy elements' by next to nothing, and Bi's in Bi₂Se₃ by over half.", "The gradients are those of the magnetic state, whose order, uneven filling of the orbitals or slight distortion can give a site a gradient or an asymmetry that the structure's symmetry forbids. Where it makes a site's atoms differ, the largest is given. An NQR line leaves out the hyperfine field of that order, which would split it.", "The remaining notes are on the crystal's structure and ground state.", "A partly filled 5f shell has several states in r²SCAN, and a calculation can end in one that is up to 0.1 eV per atom above the lowest, with another gap and another ranking of the magnetic orders.", "The ground state's moments on neptunium are the spins alone, without the orbital moments that spin–orbit coupling brings. The real moments on neptunium, and their order, may be quite different, or they may vanish.", "r²SCAN puts the filled 5f levels of neptunium too high and the empty ones too low, so the real gap may be much wider than r²SCAN's.", "With spin–orbit coupling a gap in r²SCAN+rVV10 is usually too narrow, so it needn't be nearer the real one than the gap without.", "r²SCAN+rVV10 can choose the wrong magnetic order, or give one to a crystal that really has none."], "caution": "Some of these results are doubtful; see the notes after them.", "values": {"sites": {"Rb1": {"Vzz_1e21_V_per_m2": -7.91, "asymmetry": 0.15, "isotope": "87Rb", "quadrupole_coupling_size_MHz": 25.5, "highest_NQR_line_MHz": 12.8}, "Rb2": {"Vzz_1e21_V_per_m2": -7.95, "asymmetry": 0.15, "isotope": "87Rb", "quadrupole_coupling_size_MHz": 25.7, "highest_NQR_line_MHz": 12.9}, "Mg": {"Vzz_1e21_V_per_m2": -0.25, "asymmetry": 0.84, "Vzz_axis": "along b", "isotope": "25Mg", "quadrupole_coupling_size_MHz": 1.2, "highest_NQR_line_MHz": 0.325}, "Np": {"Vzz_1e21_V_per_m2": null}, "S1": {"Vzz_1e21_V_per_m2": 1.12, "asymmetry": 0.62, "isotope": "33S", "quadrupole_coupling_size_MHz": 1.88, "highest_NQR_line_MHz": 0.999}, "S2": {"Vzz_1e21_V_per_m2": -0.36, "asymmetry": 0.67, "isotope": "33S", "quadrupole_coupling_size_MHz": 0.61, "highest_NQR_line_MHz": 0.327}}}, "structure": {"cell": {"a": 6.757, "b": 4.035, "c": 7.935, "beta": 107.02}, "sites": [["Rb", "1a", 0, 0, 0], ["Rb", "1e", 0.5, 0.5, 0], ["Mg", "1f", 0, 0.5, 0.5], ["Np", "1g", 0.5, 0, 0.5], ["S", "2m", 0.2291, 0, 0.6854], ["S", "2n", 0.2658, 0.5, 0.3074]], "relaxed_in": "r²SCAN+rVV10", "starting_structure": "a calculated one from the Alexandria database"}, "ground_state": {"method": "r²SCAN+rVV10", "program": "dft", "energy_above_hull_meV_per_atom": 22, "magnetic_order": "antiferromagnetic"}, "notes_on_the_results": {"notes": ["In 10²¹ V/m², Vzz comes out as +15.1 (asymmetry 0.50) at Np. That isn't given as a value, since the f shell may be partly filled, and this calculation can't be relied on for which of its orbitals are filled.", "Where the asymmetry is near 1, Vzz's sign and axis say little."]}, "run_times": {"this_property": ["r²SCAN+rVV10 single point with electric field gradients (16 atoms, 120 k-points, spin-polarised): 3.7 min on 16 vCPUs (Intel Xeon)."]}}